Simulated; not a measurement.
{"material": "AlN with B on 4.17% of the cation sites and Lu on 4.17% of the cation sites, stress-free", "wanted": "its permittivity, stiffness and piezoelectric constants", "series": ["AlN with 2 B on cation sites and 2 X on cation sites, in a cell of 48 formula units, stress-free: the element X changes", "AlN with 2 X on cation sites and 2 Lu on cation sites, in a cell of 48 formula units, stress-free: the element X changes", "AlN with n B on cation sites and n Lu on cation sites, in a cell of 48 formula units, stress-free: the number n changes"], "method": "Plane-wave PAW DFT in our DFT code, at 0 K, in a neutral periodic cell of 48 formula units, Al44B2Lu2N48, with a smooth cutoff centred at 570 eV (510 in HSE06). Structures were searched with the learned potential PET-MAD, and relaxed on the forces of r²SCAN+rVV10. The cations are in one fixed quasi-random arrangement. The cell's a and c are relaxed, and it keeps its hexagonal shape. Values in r²SCAN, PBEsol, LDA and HSE06 are each relaxed again in that functional, on its own lattice. Gaps are between the last filled and the first empty level on four k-points that include Γ, after a search for lower electronic states. Optical permittivities and Born charges are by perturbation theory, on k-points that our DFT code refines. The ions' harmonic response, the stiffness and the Berry phases are by finite differences on the k-point (¼, ¼, ¼), and in HSE06 on those four points.", "definitions": "Permittivities are relative and at fixed strain, stiffnesses are at fixed field, and piezoelectric constants are the proper ones. All are those of one domain, with no part from moving walls, hopping defects or a change of phase. Axis 3 is c, from a cation to the anion that it bonds along c, and the tensors are averaged about it. d33f = e33/C33 and e31f = e31 − e33·C13/C33 are a clamped film's, kt² = e33²/(e33² + ε₀·ε33·C33), and the sound speed is the longitudinal one at open circuit. The effective polar frequency is that at which one vibration with all the Born charges' strength would give the ions' part of the permittivity. The shifts are means along axis 3, for a field or a strain along it, and linearity is tested only there. Coordinations are Hoppe's effective ones.", "known_errors": ["Mean errors of r²SCAN+rVV10 against measurements at room temperature, with marks that were set beforehand: undoped wurtzites' stiffness, 5% on 15 values (mark 10%); undoped wurtzites' piezoelectric constants, 17% on 6 values (mark 20%); undoped wurtzites' static permittivity, 8% on 5 values (mark 15%); AlScN's stiffness, 5% on 14 values (mark 10%) and 8% on 6 changes with doping (mark 50%); AlScN's piezoelectric constants e, 10% on 11 values (mark 20%) and 22% on 2 changes with doping (mark 50%); AlScN's piezoelectric constants d, 13% on 7 values (mark 30%); d33 in wurtzite alloys other than AlScN, 57% on 4 values (mark 30%), which misses; their gain in d33, 37% on 6 changes with doping (mark 50%); AlN alloys' coupling, 36% on 7 values (mark 30%) and 65% on 2 changes with doping (mark 50%), which misses; AlN alloys' sound speed, 6% on 5 values (mark 7%) and 20% on 3 changes with doping (mark 50%); AlN alloys' static permittivity, 19% on 8 values (mark 20%); wurtzites' optical permittivity, 12% on 11 values (mark 10%) and 37% on 5 changes with doping (mark 50%), which misses.", "For AlN and its alloys alone, the sizes were off by these amounts: static permittivity −35 to +15% (9 values); constants e −13 to +24% (14 values); constants d −22 to +28% (9 values); coupling −4 to +94% (7 values); stiffness −16 to +14% (19 values); optical permittivity −6 to −3% (3 values).", "Most alloys' measured values are films' or resonators', and laboratories differ by up to about half, so that error may not all be the method's. Strained films, GaN's piezoelectric constants and hosts other than AlN, GaN and ZnO weren't checked against measurements.", "Against denser k-meshes, in three alloys, the semilocal permittivities, stiffnesses and e33 moved by 0.2% at most, and the shears' e by under 2%.", "In 8 polar cells VASP, along our DFT code's patterns of shifts, differed on average by 12.6% in the ions' part of ε33, 1.2% in e33 and 0.3% in C33.", "In 12 nitride alloys, the standard deviation between two or three quasi-random arrangements was 0 to 8% in e33, 1 to 12% in d33f and 0 to 5% in ε33."], "phases": {"wurtzite": {"static_permittivity_33": {"r²SCAN+rVV10": 9.58, "r²SCAN": 9.61, "PBEsol": 10.21, "LDA": 9.94, "HSE06": 9.55}, "static_permittivity_11": {"r²SCAN+rVV10": 8.32, "r²SCAN": 8.35, "PBEsol": 8.77, "LDA": 8.55, "HSE06": 8.23}, "optical_permittivity_33": {"r²SCAN+rVV10": 4.52, "r²SCAN": 4.51, "PBEsol": 4.93, "LDA": 4.83, "HSE06": 4.43}, "optical_permittivity_11": {"r²SCAN+rVV10": 4.36, "r²SCAN": 4.34, "PBEsol": 4.73, "LDA": 4.64, "HSE06": 4.27}, "e33_C_per_m2": {"r²SCAN+rVV10": 1.52, "r²SCAN": 1.47, "PBEsol": 1.6, "LDA": 1.66, "HSE06": 1.55}, "e31_C_per_m2": {"r²SCAN+rVV10": -0.57, "r²SCAN": -0.55, "PBEsol": -0.62, "LDA": -0.64, "HSE06": -0.59}, "e15_C_per_m2": {"r²SCAN+rVV10": -0.29, "r²SCAN": -0.27, "PBEsol": -0.33, "LDA": -0.35, "HSE06": -0.3}, "d33_pm_per_V": {"r²SCAN+rVV10": 5.5, "r²SCAN": 5.3, "PBEsol": 6.5, "LDA": 6.5, "HSE06": 5.8}, "d31_pm_per_V": {"r²SCAN+rVV10": -2.3, "r²SCAN": -2.2, "PBEsol": -2.7, "LDA": -2.7, "HSE06": -2.4}, "d15_pm_per_V": {"r²SCAN+rVV10": -2.5, "r²SCAN": -2.3, "PBEsol": -3.1, "LDA": -3.2, "HSE06": -2.6}, "d33f_pm_per_V": {"r²SCAN+rVV10": 4.12, "r²SCAN": 4.0, "PBEsol": 4.68, "LDA": 4.64, "HSE06": 4.24}, "e31f_C_per_m2": {"r²SCAN+rVV10": -1.05, "r²SCAN": -1.0, "PBEsol": -1.15, "LDA": -1.2, "HSE06": -1.08}, "thickness_coupling_kt2_percent": {"r²SCAN+rVV10": 6.9, "r²SCAN": 6.5, "PBEsol": 7.6, "LDA": 8.0, "HSE06": 7.2}, "C33_GPa": {"r²SCAN+rVV10": 369, "r²SCAN": 368, "PBEsol": 341, "LDA": 357, "HSE06": 365}, "C11_GPa": {"r²SCAN+rVV10": 390, "r²SCAN": 388, "PBEsol": 363, "LDA": 380, "HSE06": 388}, "C12_GPa": {"r²SCAN+rVV10": 141, "r²SCAN": 138, "PBEsol": 137, "LDA": 145, "HSE06": 141}, "C13_GPa": {"r²SCAN+rVV10": 115, "r²SCAN": 113, "PBEsol": 114, "LDA": 121, "HSE06": 117}, "C44_GPa": {"r²SCAN+rVV10": 117, "r²SCAN": 117, "PBEsol": 106, "LDA": 111, "HSE06": 117}, "sound_speed_along_c_km_per_s": {"r²SCAN+rVV10": 10.32, "r²SCAN": 10.31, "PBEsol": 10.0, "LDA": 10.13, "HSE06": 10.29}, "gap_eV": {"r²SCAN+rVV10": 4.73, "r²SCAN": 4.74, "PBEsol": 3.99, "LDA": 4.28, "HSE06": 5.46}, "lattice_constants_A": {"r²SCAN+rVV10": [3.107, 4.968], "r²SCAN": [3.11, 4.975], "PBEsol": [3.115, 4.976], "LDA": [3.09, 4.937], "HSE06": [3.108, 4.964]}, "what_explains_them_in_r²SCAN+rVV10": {"c_over_a": 1.599, "mean_u": 0.3817, "least_and_most_buckling_of_a_column_A": [0.43, 0.75], "volume_per_cation_site_A3": 20.76, "density_g_per_cm3": 3.717, "by_element": {"Al": {"coordination": 4.0, "bond_A": 1.89, "bader_charge_e": 2.5, "born_charge_11_33_e": [2.55, 2.7], "shift_against_N_pm_per_MV_per_cm": 0.21, "shift_against_N_pm_per_percent_of_strain": 0.92}, "B": {"coordination": 3.9, "bond_A": 1.668, "bader_charge_e": 2.18, "born_charge_11_33_e": [2.45, 2.3], "shift_against_N_pm_per_MV_per_cm": 0.19, "shift_against_N_pm_per_percent_of_strain": 0.12}, "Lu": {"coordination": 4.0, "bond_A": 2.12, "bader_charge_e": 1.92, "born_charge_11_33_e": [2.8, 2.98], "shift_against_N_pm_per_MV_per_cm": 0.26, "shift_against_N_pm_per_percent_of_strain": 2.23}, "N": {"coordination": 3.8, "bond_A": 1.877, "bader_charge_e": -2.46, "born_charge_11_33_e": [-2.55, -2.7]}}, "largest_shear_stress_that_the_held_shape_leaves_GPa": 0.2, "effective_polar_frequency_11_33_per_cm": [653, 610], "ions'_part_of_the_permittivity_33": {"linear": 5.06, "between fields of ±1 MV/cm": 5.05}, "with_the_ions_clamped": {"e33_C_per_m2": -0.46, "C33_GPa": 469}, "ions'_part_of_e33_C_per_m2": {"linear": 1.97, "between strains of ±0.5%": 1.97}}}}, "changes": {"from": "AlN, stress-free", "the wurtzite phase's static permittivity along c": {"r²SCAN+rVV10": 0.43, "r²SCAN": 0.44, "PBEsol": 0.42, "LDA": 0.41, "HSE06": 0.4, "methods_agree_on_the_sign": "yes"}, "the wurtzite phase's e33, in C/m²": {"r²SCAN+rVV10": 0.01, "r²SCAN": 0.01, "PBEsol": 0.01, "LDA": 0.02, "HSE06": 0.02, "methods_agree_on_the_sign": "too close to tell"}, "the wurtzite phase's d33 with its plane clamped, in pm/V": {"r²SCAN+rVV10": 0.2, "r²SCAN": 0.19, "PBEsol": 0.2, "LDA": 0.21, "HSE06": 0.22, "methods_agree_on_the_sign": "yes"}, "the wurtzite phase's thickness coupling kt², in %": {"r²SCAN+rVV10": 0.1, "r²SCAN": 0.1, "PBEsol": 0.0, "LDA": 0.1, "HSE06": 0.1, "methods_agree_on_the_sign": "too close to tell"}, "the wurtzite phase's C33, in GPa": {"r²SCAN+rVV10": -15, "r²SCAN": -16, "PBEsol": -13, "LDA": -14, "HSE06": -16, "methods_agree_on_the_sign": "yes"}}, "r²SCAN+rVV10_structure_of_the_wurtzite_phase": {"cell_A": [[9.32, 0.0, 0.0], [0.0, 10.762, 0.0], [0.0, 0.0, 9.936]], "fractional_positions": {"Al": "0.0016 0.9995 0.9996; 0.1675 0.2472 0.0002; 0.0017 0.1656 0.2506; 0.1645 0.4145 0.2454; 0.0026 0.0004 0.5009; 0.1642 0.2416 0.5001; 0.9995 0.1657 0.7502; 0.1692 0.4136 0.7568; 0.9996 0.5004 0.0003; 0.1660 0.7523 0.0001; 0.0040 0.6689 0.2502; 0.1705 0.9199 0.2540; 0.9984 0.4991 0.4988; 0.1707 0.7589 0.4997; 0.0023 0.6661 0.7498; 0.1701 0.9179 0.7436; 0.3325 0.0012 0.9985; 0.4988 0.2477 0.9940; 0.3322 0.1631 0.2539; 0.5016 0.4068 0.2438; 0.5026 0.2446 0.5038; 0.3342 0.1705 0.7441; 0.3360 0.4985 0.9942; 0.4970 0.7559 0.9962; 0.3301 0.6719 0.2445; 0.4925 0.9239 0.2541; 0.4951 0.7606 0.5057; 0.3365 0.6647 0.7575; 0.4979 0.9217 0.7448; 0.6659 0.0004 0.9999; 0.8347 0.2492 0.0004; 0.6661 0.1658 0.2492; 0.8337 0.4115 0.2493; 0.6639 0.0019 0.5004; 0.8334 0.2498 0.4993; 0.6656 0.1723 0.7509; 0.8313 0.4146 0.7497; 0.6665 0.4935 0.9889; 0.8371 0.7518 0.9958; 0.8366 0.9195 0.2499; 0.6646 0.4945 0.5096; 0.8339 0.7497 0.5066; 0.6617 0.6638 0.7509; 0.8319 0.9181 0.7504", "B": "0.3341 0.0040 0.5047; 0.4977 0.4149 0.7612", "Lu": "0.3370 0.4987 0.5016; 0.6648 0.6628 0.2455", "N": "0.0035 0.0010 0.1918; 0.1683 0.2478 0.1909; 0.9971 0.1639 0.4407; 0.1518 0.4043 0.4338; 0.9998 0.9989 0.6907; 0.1650 0.2502 0.6903; 0.0005 0.1657 0.9407; 0.1657 0.4147 0.9462; 0.9979 0.5013 0.1912; 0.1652 0.7540 0.1907; 0.0027 0.6695 0.4426; 0.1836 0.9301 0.4485; 0.0022 0.4992 0.6906; 0.1708 0.7476 0.6903; 0.0024 0.6660 0.9393; 0.1682 0.9174 0.9356; 0.3303 0.0029 0.1872; 0.4962 0.2428 0.1859; 0.3345 0.1497 0.4495; 0.5171 0.4029 0.4303; 0.3342 0.0043 0.6702; 0.4996 0.2681 0.6974; 0.3322 0.1652 0.9346; 0.5005 0.4124 0.9237; 0.3361 0.4997 0.1917; 0.4840 0.7644 0.1834; 0.3347 0.6850 0.4328; 0.4830 0.9307 0.4489; 0.3514 0.4903 0.7186; 0.4973 0.7527 0.6958; 0.3323 0.6676 0.9452; 0.4987 0.9213 0.9351; 0.6656 0.9987 0.1926; 0.8356 0.2460 0.1914; 0.6683 0.1654 0.4408; 0.8312 0.4184 0.4424; 0.6660 0.0043 0.6905; 0.8340 0.2496 0.6897; 0.6680 0.1669 0.9410; 0.8372 0.4147 0.9378; 0.6665 0.4768 0.1756; 0.8503 0.7589 0.1839; 0.6622 0.6665 0.4634; 0.8327 0.9152 0.4424; 0.6479 0.4896 0.7029; 0.8326 0.7485 0.6967; 0.6656 0.6665 0.9458; 0.8331 0.9187 0.9402"}}, "run_times": ["one phase's search with PET-MAD, and its r²SCAN+rVV10 relaxations in our DFT code, 2 runs (96 atoms): 118 to 147 s each on 8 vCPUs (Intel Xeon).", "r²SCAN+rVV10 relaxations and responses to fields and strains, for 1 phase, in our DFT code (96 atoms): 1,080 s on 16 vCPUs (AMD EPYC).", "the phases relaxed again in r²SCAN, in our DFT code, with steps from PET-MAD (96 atoms): 37 s on 8 vCPUs (AMD EPYC).", "r²SCAN relaxations and responses to fields and strains, for 1 phase, in our DFT code (96 atoms): 488 s on 16 vCPUs (Intel Xeon).", "the phases relaxed again in PBEsol, in our DFT code, with steps from PET-MAD (96 atoms): 76 s on 8 vCPUs (Intel Xeon).", "PBEsol relaxations and responses to fields and strains, for 1 phase, in our DFT code (96 atoms): 618 s on 16 vCPUs (Intel Xeon).", "the phases relaxed again in LDA, in our DFT code, with steps from PET-MAD (96 atoms): 40 s on 8 vCPUs (Intel Xeon).", "LDA relaxations and responses to fields and strains, for 1 phase, in our DFT code (96 atoms): 576 s on 16 vCPUs (Intel Xeon).", "HSE06 relaxations and responses to fields and strains, for 1 phase, in our DFT code (96 atoms): 3,700 s on 16 vCPUs (AMD EPYC)."]}